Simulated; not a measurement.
{"formula": "AuSn", "space_group": "P2_1/m", "property": "relaxed structure and formation energy", "method": {"name": "r²SCAN", "program": "dft", "known_error": "On alloys and other crystals with few anions or none in our tests, it missed measured formation enthalpies by 0.05 eV per atom and volumes by 1.5% on average. Its competing phases and elements may have used one too. Put on one zero, their energies agreed within 0.13 meV per atom in nine of ten, but about one magnetic run in fifty ended in another state."}, "notes": ["The values with spin–orbit coupling rest on a further run, with no atom moved. All the others leave it out.", "The hull is built from a list of measured and predicted phases of these elements, in the same method. Most of those were relaxed by a learned potential and then loosely by DFT, which in a few left the potential's cell as it was.", "In our tests the cohesive energies of 22 transition metals missed by 0.4 eV per atom on average, and a compound carries its elements' errors in proportion.", "The states at the Fermi level are averaged over about 0.1 eV.", "The formation energy is relative to fcc Au and grey Sn.", "r²SCAN puts grey tin, the reference for Sn, about 0.1 eV per atom too far below white tin, the metal (against the real difference in Mehl et al., arXiv:2010.07168). So a metal's formation energy can be about 0.1 eV too high for each Sn atom, as our fit to measured intermetallics also finds, with a wide scatter. That changes its energy above the hull only where elemental Sn is a competing phase."], "caution": "Some of these results are doubtful; see the notes after them.", "structure": {"cell": {"a": 4.292, "b": 3.77, "c": 5.617, "beta": 103.13}, "sites": [["Au", "2e", 0.1748, 0.25, 0.2002], ["Sn", "2e", 0.3073, 0.25, 0.7134]], "relaxed_in": "r²SCAN", "before_relaxation": {"source": "a calculated one from the Alexandria database", "space_group": "P2_1/m", "cell": {"a": 4.043, "b": 4.08, "c": 5.7, "beta": 104.06}, "sites": [["Au", "2e", 0.1468, 0.25, 0.1923], ["Sn", "2e", 0.3283, 0.25, 0.7114]]}}, "values": {"formation_energy_eV_per_atom": -0.096, "energy_above_hull_meV_per_atom": 34, "cohesive_energy_eV_per_atom": 3.44, "band_gap_eV": 0.0, "states_at_fermi_level_per_eV_per_atom": 0.4, "unenhanced_sommerfeld_coefficient_mJ_per_K2_per_mol_of_atoms": 0.95, "density_g_per_cm3": 11.84, "volume_Å3_per_atom": 22.13, "magnetic_order": "none", "formation_energy_with_spin_orbit_eV_per_atom": -0.095, "band_gap_with_spin_orbit_eV": 0.0, "states_at_fermi_level_with_spin_orbit_per_eV_per_atom": 0.41, "dimensions_of_bonding": 3, "is_polar": false, "nearest_neighbours_Å": {"Au–Sn": 2.81}, "neighbours": {"Au": "6 Sn (1 at 2.81, 2 at 2.87 and 3 at 2.92 Å) and 2 Au at 3.05 Å", "Sn": "6 Au (1 at 2.81, 2 at 2.87 and 3 at 2.92 Å) [octahedron, angles 63 to 101°]"}, "shortest_distances_of_other_pairs_Å": {"Sn–Sn": 3.66}, "lowest_mixture_of_other_formulas": [{"formula": "Au2Sn3", "space_group": "Pnma", "share_of_atoms": 0.625, "formation_energy_eV_per_atom": -0.115, "structure_is_from": "our own calculations"}, {"formula": "Au2Sn", "space_group": "Pnma", "share_of_atoms": 0.375, "formation_energy_eV_per_atom": -0.068, "structure_is_from": "Alexandria"}], "energy_above_that_mixture_meV_per_atom": 1}, "measured": ["Measured on AuSn (B8_1, P63/mmc): band gap 0 eV (a metal, no gap).", "Measured on AuSn (P63/mmc): density 11.833 g/cm³ (287.8 K, specific gravity of alloy at this composition).", "Measured on AuSn (NiAs type, P63/mmc): density 11.6 g/cm³.", "Measured on AuSn (δ, NiAs type, P63/mmc): density 11.74 g/cm³.", "Measured on AuSn (hexagonal, P63/mmc): formation enthalpy -30.5 kJ/mol (298 K).", "Measured on AuSn (hexagonal, P63/mmc): formation enthalpy -0.158 eV/atom (298 K).", "Measured on SnAu (P63/mmc): volume 22.35 Å³/atom (diffraction)."], "notes_on_the_results": {"notes": ["DFT reaches this structure both by itself and after a learned potential has taken the relaxation's first steps. No distortion of lower symmetry was looked for, except any that an order of spins or orbitals brings, so the crystal may be unstable against one.", "The crystal lies 34 meV per atom above another structure of this formula, a measured one (COD 1510301) in space group P6_3/mmc. That structure has a formation energy of −0.130 eV per atom and 23.0 Å³ per atom, and is listed with 4 atoms in its primitive cell. On its own mesh of k-points, that structure's gap is zero in r²SCAN.", "No lower state came from starting with parallel spins."]}, "run_times": {"relaxation_and_ground_state": ["The learned potential PET-MAD, first guess at the structure, which DFT may not use (4 atoms): 18 s on 4 vCPUs (Intel Xeon).", "r²SCAN single point, 5 runs (4 atoms): from 6 s (360 k-points, light settings) to 11 s (360 k-points, spin-polarised, light settings) on 4 vCPUs (AMD EPYC), summing to 42 s.", "r²SCAN relaxation, 4 runs (4 atoms): from 15 s (168 k-points, 4 steps) to 51 s (420 k-points, 9 steps) on 4 vCPUs, summing to 99 s.", "r²SCAN relaxation (4 atoms, 2,304 k-points, 6 steps): 29 s on 16 vCPUs (AMD EPYC).", "r²SCAN single point with band energies (4 atoms, 490 k-points, bands at 666 k-points): 7 s on 16 vCPUs (AMD EPYC).", "r²SCAN single point with density of states (4 atoms, 1,600 k-points): 7 s on 16 vCPUs (AMD EPYC).", "r²SCAN+SOC single point with density of states (4 atoms, 1,600 k-points): 31 s on 16 vCPUs (AMD EPYC).", "Together these used 30 vCPU-minutes."]}}